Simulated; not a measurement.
{"material": "amorphous Si₀.₉Al₀.₁O₁.₄₂N₀.₃₅ on GaN", "family": "amorphous insulators on GaN and silicon carbide", "design": {"channel": "GaN", "host": "Si", "guest": "Al", "share": 0.1, "nitrogen": 0.2}, "what": "one periodic stack of amorphous Si₀.₉Al₀.₁O₁.₄₂N₀.₃₅ and GaN(0001), with two interfaces", "formula": "Al5Ga120H18N139O76Si44", "method": "Quenched from the melt with the learned potential PET-MAD, and partly relaxed in r²SCAN with the channel's inner planes held. The barriers use this stack's line-up, HSE06 edges for the channel, and dielectric-dependent PBE0 edges for the vibrating glass. The channel is two mirrored halves, whose backs are capped with hydrogen and face each other across a gap.", "check_against_measurements": {"summary": "Barriers for holes were compared with 18 photoemission values from three groups, mostly of simple oxides on GaN. A change of insulator within one group's values was 0.63 eV off, against 1.03 eV for predicting no change, but among the metal oxides alone it was hardly better than predicting no change. Barriers for electrons failed the same check (1.6 eV off, no better than no change), and oxynitrides, the interface's own dipole and the other properties are unchecked.", "properties": {"barrier for holes": {"bar": "missed, with an error in a change of 0.63 eV, where 0.5 was allowed and predicting no change gives 1.03", "least_change_taken_as_resolved": "0.65 eV"}}, "failed": {"barrier for electrons": "an error in a change of 1.63 eV, against a bar of 0.50 and 1.60 for predicting no change"}}, "known_limit": "Against 12 measured cases on GaN and SiC, ten of this method's conduction edges were within about 0.8 eV, as often high as low. MgO's was about 3 eV too low, and that of an oxide of Al and Ti 1.5 eV too high. So a change in the barrier for electrons between insulators was no better than predicting none.", "caveats": ["By our own rule, a cell is partly crystallised if its cations' strongest Bragg peak is over half a perfect crystal's. Glassy ones have 0.15 to 0.4 of it, and some lie between.", "The hybrid's gaps of these glasses can miss those of real films by about 2 eV either way. Silica's is 9.9 eV against a measured 8.9 (Afanas'ev and Stesmans, 2000), and MgO's barriers on GaN are 2.3 eV for holes and 0.1 for electrons, against a measured 1.2 and 2.8 (Supardan and colleagues, 2019)."], "against_photoemission": "This very pair wasn't compared. In the check's SiO₂ on GaN, the barrier for holes is within 0.1 eV of the median of 2 series of measurements (whose values span 1.2 eV). Nitrogen moves the valence edge, and this design may miss by another amount.", "quench_ps": 13.8, "partly_crystallised": false, "strongest_bragg_peak_of_the_cations": 0.154, "barriers_ev": {"electrons": 3.095, "holes": 0.971}, "r2scan_gap_at_one_k_point_ev": 2.018, "largest_force_left_ev_angstrom": 0.05, "structure_from_learned_potential": {"lattice_angstrom": [[9.567, 5.524, 0.0], [-9.567, 5.524, 0.0], [0.0, 0.0, 48.849]], "sites_fractional": [["Ga", 0.0203, 0.5147, 0.5768], ["Ga", 0.1776, 0.8463, 0.5735], ["Ga", 0.0101, 0.0102, 0.5743], ["Ga", 0.1646, 0.3329, 0.5753], ["Ga", 0.3531, 0.6653, 0.5736], ["Ga", 0.343, 0.1827, 0.5731], ["Ga", 0.5097, 0.5128, 0.5745], ["Ga", 0.6738, 0.8425, 0.5765], ["Ga", 0.4997, 0.0014, 0.5746], ["Ga", 0.6765, 0.3623, 0.5746], ["Ga", 0.8493, 0.6823, 0.5755], ["Ga", 0.8379, 0.1773, 0.5697], ["N", 0.1858, 0.6803, 0.5631], ["N", 0.3409, 0.0133, 0.5609], ["N", 0.1727, 0.1743, 0.5608], ["N", 0.3289, 0.4924, 0.5597], ["N", 0.509, 0.8403, 0.561], ["N", 0.5083, 0.3468, 0.5595], ["N", 0.6798, 0.6805, 0.5616], ["N", 0.8393, 0.0095, 0.5625], ["N", 0.6683, 0.1787, 0.5647], ["N", 0.8549, 0.5146, 0.562], ["N", 0.0124, 0.8451, 0.5602], ["N", 0.0031, 0.3425, 0.5608], ["Ga", 0.1691, 0.6683, 0.522], ["Ga", 0.3336, 0.0017, 0.5211], ["Ga", 0.1675, 0.168, 0.5212], ["Ga", 0.3325, 0.4982, 0.5207], ["Ga", 0.5012, 0.8336, 0.5213], ["Ga", 0.5008, 0.3354, 0.5205], ["Ga", 0.6685, 0.6683, 0.5219], ["Ga", 0.8336, 0.9991, 0.5213], ["Ga", 0.6654, 0.1684, 0.5216], ["Ga", 0.8373, 0.5027, 0.5219], ["Ga", 0.001, 0.8342, 0.521], ["Ga", 0.0022, 0.3363, 0.5208], ["N", 0.0, 0.5, 0.5081], ["N", 0.1667, 0.8333, 0.5081], ["N", 0.0, 0.0, 0.5081], ["N", 0.1667, 0.3333, 0.5081], ["N", 0.3333, 0.6667, 0.5081], ["N", 0.3333, 0.1667, 0.5081], ["N", 0.5, 0.5, 0.5081], ["N", 0.6667, 0.8333, 0.5081], ["N", 0.5, 0.0, 0.5081], ["N", 0.6667, 0.3333, 0.5081], ["N", 0.8333, 0.6667, 0.5081], ["N", 0.8333, 0.1667, 0.5081], ["Ga", 0.0, 0.5, 0.468], ["Ga", 0.1667, 0.8333, 0.468], ["Ga", 0.0, 0.0, 0.468], ["Ga", 0.1667, 0.3333, 0.468], ["Ga", 0.3333, 0.6667, 0.468], ["Ga", 0.3333, 0.1667, 0.468], ["Ga", 0.5, 0.5, 0.468], ["Ga", 0.6667, 0.8333, 0.468], ["Ga", 0.5, 0.0, 0.468], ["Ga", 0.6667, 0.3333, 0.468], ["Ga", 0.8333, 0.6667, 0.468], ["Ga", 0.8333, 0.1667, 0.468], ["N", 0.1667, 0.6667, 0.4549], ["N", 0.3333, 1.0, 0.4549], ["N", 0.1667, 0.1667, 0.4549], ["N", 0.3333, 0.5, 0.4549], ["N", 0.5, 0.8333, 0.4549], ["N", 0.5, 0.3333, 0.4549], ["N", 0.6667, 0.6667, 0.4549], ["N", 0.8333, 1.0, 0.4549], ["N", 0.6667, 0.1667, 0.4549], ["N", 0.8333, 0.5, 0.4549], ["N", 0.0, 0.8333, 0.4549], ["N", 1.0, 0.3333, 0.4549], ["Ga", 0.1667, 0.6667, 0.4149], ["Ga", 0.3333, 1.0, 0.4149], ["Ga", 0.1667, 0.1667, 0.4149], ["Ga", 0.3333, 0.5, 0.4149], ["Ga", 0.5, 0.8333, 0.4149], ["Ga", 0.5, 0.3333, 0.4149], ["Ga", 0.6667, 0.6667, 0.4149], ["Ga", 0.8333, 1.0, 0.4149], ["Ga", 0.6667, 0.1667, 0.4149], ["Ga", 0.8333, 0.5, 0.4149], ["Ga", 0.0, 0.8333, 0.4149], ["Ga", 1.0, 0.3333, 0.4149], ["N", 0.0, 0.5, 0.4018], ["N", 0.1667, 0.8333, 0.4018], ["N", 0.0, 0.0, 0.4018], ["N", 0.1667, 0.3333, 0.4018], ["N", 0.3333, 0.6667, 0.4018], ["N", 0.3333, 0.1667, 0.4018], ["N", 0.5, 0.5, 0.4018], ["N", 0.6667, 0.8333, 0.4018], ["N", 0.5, 0.0, 0.4018], ["N", 0.6667, 0.3333, 0.4018], ["N", 0.8333, 0.6667, 0.4018], ["N", 0.8333, 0.1667, 0.4018], ["Ga", 0.0, 0.5, 0.3617], ["Ga", 0.1667, 0.8333, 0.3617], ["Ga", 0.0, 0.0, 0.3617], ["Ga", 0.1667, 0.3333, 0.3617], ["Ga", 0.3333, 0.6667, 0.3617], ["Ga", 0.3333, 0.1667, 0.3617], ["Ga", 0.5, 0.5, 0.3617], ["Ga", 0.6667, 0.8333, 0.3617], ["Ga", 0.5, 0.0, 0.3617], ["Ga", 0.6667, 0.3333, 0.3617], ["Ga", 0.8333, 0.6667, 0.3617], ["Ga", 0.8333, 0.1667, 0.3617], ["N", 0.1667, 0.6667, 0.3486], ["N", 0.3333, 1.0, 0.3486], ["N", 0.1667, 0.1667, 0.3486], ["N", 0.3333, 0.5, 0.3486], ["N", 0.5, 0.8333, 0.3486], ["N", 0.5, 0.3333, 0.3486], ["N", 0.6667, 0.6667, 0.3486], ["N", 0.8333, 1.0, 0.3486], ["N", 0.6667, 0.1667, 0.3486], ["N", 0.8333, 0.5, 0.3486], ["N", 0.0, 0.8333, 0.3486], ["N", 1.0, 0.3333, 0.3486], ["H", 0.3333, 1.0, 0.3277], ["H", 0.1667, 0.1667, 0.3277], ["H", 0.3333, 0.5, 0.3277], ["H", 0.5, 0.8333, 0.3277], ["H", 0.6667, 0.6667, 0.3277], ["H", 0.6667, 0.1667, 0.3277], ["H", 0.8333, 0.5, 0.3277], ["H", 0.0, 0.8333, 0.3277], ["H", 1.0, 0.3333, 0.3277], ["Ga", 0.9901, 0.492, 0.9998], ["Ga", 0.1433, 0.8199, 0.0008], ["Ga", 0.9975, 0.0032, 0.0032], ["Ga", 0.1635, 0.3264, 0.002], ["Ga", 0.3308, 0.6625, 0.0011], ["Ga", 0.3303, 0.1622, 0.9968], ["Ga", 0.4998, 0.4954, 0.0016], ["Ga", 0.6669, 0.8248, 0.9968], ["Ga", 0.4854, 0.9797, 0.9981], ["Ga", 0.6619, 0.3296, 0.0008], ["Ga", 0.8428, 0.6666, 0.0024], ["Ga", 0.8138, 0.1582, 0.0003], ["N", 0.1603, 0.6599, 0.0121], ["N", 0.3204, 0.9883, 0.0104], ["N", 0.17, 0.1661, 0.0146], ["N", 0.3317, 0.4973, 0.0132], ["N", 0.5015, 0.8231, 0.0135], ["N", 0.4935, 0.3251, 0.0133], ["N", 0.6718, 0.6645, 0.0125], ["N", 0.8242, 0.9963, 0.0124], ["N", 0.6467, 0.1557, 0.0141], ["N", 0.8304, 0.494, 0.0143], ["N", 0.995, 0.8382, 0.0164], ["N", 0.9905, 0.3259, 0.0124], ["Ga", 0.1661, 0.666, 0.0531], ["Ga", 0.3325, 0.9997, 0.0519], ["Ga", 0.1685, 0.1668, 0.0537], ["Ga", 0.3336, 0.5, 0.0534], ["Ga", 0.5015, 0.8329, 0.0531], ["Ga", 0.4987, 0.3312, 0.053], ["Ga", 0.6678, 0.6679, 0.0529], ["Ga", 0.8311, 0.9991, 0.0528], ["Ga", 0.6636, 0.1651, 0.0533], ["Ga", 0.8328, 0.4988, 0.0539], ["Ga", 1.0, 0.8343, 0.055], ["Ga", 0.9983, 0.3321, 0.053], ["N", 0.0, 0.5, 0.0663], ["N", 0.1667, 0.8333, 0.0663], ["N", 0.0, 0.0, 0.0663], ["N", 0.1667, 0.3333, 0.0663], ["N", 0.3333, 0.6667, 0.0663], ["N", 0.3333, 0.1667, 0.0663], ["N", 0.5, 0.5, 0.0663], ["N", 0.6667, 0.8333, 0.0663], ["N", 0.5, 0.0, 0.0663], ["N", 0.6667, 0.3333, 0.0663], ["N", 0.8333, 0.6667, 0.0663], ["N", 0.8333, 0.1667, 0.0663], ["Ga", 0.0, 0.5, 0.1063], ["Ga", 0.1667, 0.8333, 0.1063], ["Ga", 0.0, 0.0, 0.1063], ["Ga", 0.1667, 0.3333, 0.1063], ["Ga", 0.3333, 0.6667, 0.1063], ["Ga", 0.3333, 0.1667, 0.1063], ["Ga", 0.5, 0.5, 0.1063], ["Ga", 0.6667, 0.8333, 0.1063], ["Ga", 0.5, 0.0, 0.1063], ["Ga", 0.6667, 0.3333, 0.1063], ["Ga", 0.8333, 0.6667, 0.1063], ["Ga", 0.8333, 0.1667, 0.1063], ["N", 0.1667, 0.6667, 0.1194], ["N", 0.3333, 1.0, 0.1194], ["N", 0.1667, 0.1667, 0.1194], ["N", 0.3333, 0.5, 0.1194], ["N", 0.5, 0.8333, 0.1194], ["N", 0.5, 0.3333, 0.1194], ["N", 0.6667, 0.6667, 0.1194], ["N", 0.8333, 1.0, 0.1194], ["N", 0.6667, 0.1667, 0.1194], ["N", 0.8333, 0.5, 0.1194], ["N", 0.0, 0.8333, 0.1194], ["N", 1.0, 0.3333, 0.1194], ["Ga", 0.1667, 0.6667, 0.1595], ["Ga", 0.3333, 1.0, 0.1595], ["Ga", 0.1667, 0.1667, 0.1595], ["Ga", 0.3333, 0.5, 0.1595], ["Ga", 0.5, 0.8333, 0.1595], ["Ga", 0.5, 0.3333, 0.1595], ["Ga", 0.6667, 0.6667, 0.1595], ["Ga", 0.8333, 1.0, 0.1595], ["Ga", 0.6667, 0.1667, 0.1595], ["Ga", 0.8333, 0.5, 0.1595], ["Ga", 0.0, 0.8333, 0.1595], ["Ga", 1.0, 0.3333, 0.1595], ["N", 0.0, 0.5, 0.1726], ["N", 0.1667, 0.8333, 0.1726], ["N", 0.0, 0.0, 0.1726], ["N", 0.1667, 0.3333, 0.1726], ["N", 0.3333, 0.6667, 0.1726], ["N", 0.3333, 0.1667, 0.1726], ["N", 0.5, 0.5, 0.1726], ["N", 0.6667, 0.8333, 0.1726], ["N", 0.5, 0.0, 0.1726], ["N", 0.6667, 0.3333, 0.1726], ["N", 0.8333, 0.6667, 0.1726], ["N", 0.8333, 0.1667, 0.1726], ["Ga", 0.0, 0.5, 0.2127], ["Ga", 0.1667, 0.8333, 0.2127], ["Ga", 0.0, 0.0, 0.2127], ["Ga", 0.1667, 0.3333, 0.2127], ["Ga", 0.3333, 0.6667, 0.2127], ["Ga", 0.3333, 0.1667, 0.2127], ["Ga", 0.5, 0.5, 0.2127], ["Ga", 0.6667, 0.8333, 0.2127], ["Ga", 0.5, 0.0, 0.2127], ["Ga", 0.6667, 0.3333, 0.2127], ["Ga", 0.8333, 0.6667, 0.2127], ["Ga", 0.8333, 0.1667, 0.2127], ["N", 0.1667, 0.6667, 0.2258], ["N", 0.3333, 1.0, 0.2258], ["N", 0.1667, 0.1667, 0.2258], ["N", 0.3333, 0.5, 0.2258], ["N", 0.5, 0.8333, 0.2258], ["N", 0.5, 0.3333, 0.2258], ["N", 0.6667, 0.6667, 0.2258], ["N", 0.8333, 1.0, 0.2258], ["N", 0.6667, 0.1667, 0.2258], ["N", 0.8333, 0.5, 0.2258], ["N", 0.0, 0.8333, 0.2258], ["N", 1.0, 0.3333, 0.2258], ["H", 0.3333, 1.0, 0.2467], ["H", 0.1667, 0.1667, 0.2467], ["H", 0.3333, 0.5, 0.2467], ["H", 0.5, 0.8333, 0.2467], ["H", 0.6667, 0.6667, 0.2467], ["H", 0.6667, 0.1667, 0.2467], ["H", 0.8333, 0.5, 0.2467], ["H", 0.0, 0.8333, 0.2467], ["H", 1.0, 0.3333, 0.2467], ["O", 0.7131, 0.4803, 0.8291], ["O", 0.3054, 0.0817, 0.8493], ["N", 0.7285, 0.1219, 0.7231], ["Si", 0.6294, 0.9455, 0.8528], ["Si", 0.0325, 0.884, 0.6261], ["O", 0.7392, 0.535, 0.887], ["O", 0.761, 0.2991, 0.6788], ["O", 0.6594, 0.8502, 0.6144], ["O", 0.1777, 0.1873, 0.7458], ["Si", 0.8414, 0.9467, 0.8123], ["O", 0.4575, 0.3634, 0.6571], ["O", 0.0858, 0.5248, 0.6129], ["O", 0.2215, 0.617, 0.8011], ["O", 0.527, 0.4979, 0.9651], ["O", 0.0966, 0.4237, 0.9172], ["O", 0.936, 0.5043, 0.8085], ["O", 0.8336, 0.6634, 0.7914], ["Si", 0.7276, 0.1442, 0.6885], ["Si", 0.3637, 0.1473, 0.8193], ["O", 0.3365, 0.5447, 0.8824], ["Si", 0.2361, 0.1202, 0.8746], ["Si", 0.0877, 0.9225, 0.7949], ["O", 0.8724, 0.1432, 0.6799], ["O", 0.4285, 0.3131, 0.8195], ["O", 0.7913, 0.77, 0.8641], ["O", 0.303, 0.4659, 0.8286], ["Si", 0.7671, 0.5902, 0.6279], ["N", 0.0592, 0.9782, 0.8763], ["Si", 0.6668, 0.621, 0.8772], ["Si", 0.4124, 0.1917, 0.9294], ["Si", 0.1924, 0.4583, 0.8057], ["Si", 0.465, 0.6911, 0.8942], ["O", 0.7709, 0.9596, 0.8403], ["Si", 0.8978, 0.1943, 0.7358], ["N", 0.6376, 0.0555, 0.7756], ["Si", 0.7559, 0.1089, 0.9007], ["Si", 0.1421, 0.439, 0.9496], ["O", 0.3793, 0.0837, 0.6471], ["O", 0.8847, 0.8571, 0.9208], ["O", 0.1123, 0.7872, 0.794], ["O", 0.8207, 0.5088, 0.6479], ["O", 0.4596, 0.6087, 0.6017], ["O", 0.1026, 0.1307, 0.92], ["Si", 0.5603, 0.4657, 0.8256], ["Si", 0.0407, 0.3776, 0.6286], ["Si", 0.5533, 0.868, 0.9422], ["O", 0.2529, 0.5994, 0.9612], ["Si", 0.5606, 0.6984, 0.6279], ["O", 0.0611, 0.9184, 0.6588], ["O", 0.3328, 0.6922, 0.705], ["O", 0.0225, 0.0225, 0.9666], ["N", 0.6929, 0.3648, 0.9621], ["Al", 0.9787, 0.6853, 0.9386], ["O", 0.6548, 0.6434, 0.751], ["O", 0.8655, 0.301, 0.6291], ["Si", 0.7215, 0.7464, 0.9319], ["Si", 0.6965, 0.6745, 0.7824], ["O", 0.1818, 0.8841, 0.6141], ["O", 0.0258, 0.9296, 0.7656], ["O", 0.9028, 0.0527, 0.743], ["Si", 0.3298, 0.9279, 0.6316], ["Si", 0.9453, 0.413, 0.9231], ["O", 0.3721, 0.8857, 0.787], ["O", 0.8931, 0.0921, 0.7967], ["O", 0.6144, 0.2678, 0.6323], ["O", 0.7831, 0.2359, 0.8158], ["N", 0.6065, 0.6743, 0.9051], ["O", 0.4401, 0.939, 0.6094], ["N", 0.4337, 0.8783, 0.9637], ["Si", 0.1486, 0.1576, 0.9519], ["Si", 0.593, 0.9982, 0.7422], ["O", 0.0854, 0.3802, 0.6613], ["O", 0.5203, 0.3591, 0.9227], ["O", 0.5649, 0.5591, 0.7999], ["O", 0.6501, 0.9916, 0.9214], ["O", 0.5366, 0.9382, 0.8273], ["Si", 0.8035, 0.1661, 0.7882], ["O", 0.5259, 0.8218, 0.7428], ["O", 0.0313, 0.011, 0.611], ["Si", 0.9744, 0.0055, 0.9032], ["N", 0.311, 0.8377, 0.6602], ["O", 0.7631, 0.6214, 0.9409], ["N", 0.0543, 0.3068, 0.7194], ["O", 0.1286, 0.1734, 0.6788], ["N", 0.3061, 0.1645, 0.9574], ["O", 0.2793, 0.0491, 0.6946], ["O", 0.98, 0.6993, 0.974], ["Si", 0.0415, 0.2543, 0.6842], ["O", 0.99, 0.4422, 0.9579], ["O", 0.5728, 0.0393, 0.6781], ["Si", 0.0389, 0.0335, 0.7412], ["Si", 0.2262, 0.7435, 0.7841], ["Si", 0.8713, 0.5992, 0.818], ["Al", 0.519, 0.5708, 0.7288], ["Si", 0.9148, 0.3772, 0.8285], ["O", 0.7338, 0.1385, 0.9659], ["O", 0.0976, 0.2941, 0.6108], ["N", 0.9632, 0.6912, 0.8474], ["N", 0.6567, 0.8089, 0.9568], ["O", 0.8945, 0.2726, 0.764], ["N", 0.7959, 0.2636, 0.9174], ["N", 0.9752, 0.9158, 0.8206], ["O", 0.2321, 0.7141, 0.7514], ["Si", 0.9546, 0.8408, 0.8529], ["Si", 0.13, 0.0266, 0.6851], ["O", 0.2357, 0.066, 0.7982], ["N", 0.4151, 0.7515, 0.9208], ["N", 0.6548, 0.6294, 0.6431], ["O", 0.88, 0.0746, 0.8956], ["O", 0.1838, 0.3896, 0.7757], ["Si", 0.5204, 0.5317, 0.6651], ["Si", 0.3483, 0.4439, 0.8592], ["O", 0.3779, 0.2426, 0.6086], ["O", 0.6751, 0.0829, 0.8719], ["O", 0.5186, 0.1312, 0.9356], ["N", 0.9035, 0.7291, 0.6137], ["O", 0.0311, 0.9617, 0.7121], ["Si", 0.1945, 0.3432, 0.7439], ["Al", 0.3964, 1.0, 0.6821], ["Si", 0.7668, 0.3438, 0.6471], ["O", 0.5308, 0.8045, 0.8695], ["O", 0.3455, 0.4617, 0.7342], ["Si", 0.4579, 0.249, 0.636], ["O", 0.9485, 0.5552, 0.9119], ["O", 0.4364, 0.9606, 0.7268], ["O", 0.4937, 0.1321, 0.8098], ["O", 0.0495, 0.3623, 0.8225], ["Al", 0.3489, 0.7067, 0.6701], ["O", 0.6745, 0.4874, 0.602], ["Si", 0.301, 0.7554, 0.9435], ["Si", 0.368, 0.7854, 0.7315], ["Si", 0.6218, 0.4562, 0.9473], ["O", 0.7269, 0.8264, 0.7926], ["Si", 0.5123, 0.0039, 0.8004], ["O", 0.8998, 0.4081, 0.8602], ["Al", 0.8887, 0.5476, 0.8739], ["O", 0.3241, 0.1228, 0.9016], ["N", 0.5271, 0.517, 0.8563], ["N", 0.1594, 0.3125, 0.9631], ["Si", 0.6816, 0.2207, 0.9459], ["N", 0.4422, 0.6316, 0.6552], ["O", 0.26, 0.2784, 0.8688], ["O", 0.1648, 0.7641, 0.9363], ["O", 0.5612, 0.552, 0.6967]]}, "structure_after_r2scan": {"lattice_angstrom": [[9.567, 5.524, 0.0], [-9.567, 5.524, 0.0], [0.0, 0.0, 48.849]], "sites_fractional": [["Ga", 0.0181, 0.5107, 0.5767], ["Ga", 0.1757, 0.8428, 0.5738], ["Ga", 0.0082, 0.007, 0.5745], ["Ga", 0.1631, 0.33, 0.5749], ["Ga", 0.3516, 0.6627, 0.5739], ["Ga", 0.3405, 0.1787, 0.5727], ["Ga", 0.5092, 0.5093, 0.5748], ["Ga", 0.6718, 0.839, 0.5768], ["Ga", 0.4966, 0.997, 0.575], ["Ga", 0.6731, 0.3575, 0.5746], ["Ga", 0.8476, 0.679, 0.5753], ["Ga", 0.837, 0.1754, 0.5709], ["N", 0.1838, 0.6771, 0.5632], ["N", 0.3388, 0.0094, 0.5609], ["N", 0.1702, 0.1708, 0.5606], ["N", 0.3279, 0.4903, 0.5597], ["N", 0.5078, 0.8374, 0.561], ["N", 0.5058, 0.3433, 0.5593], ["N", 0.6784, 0.6778, 0.5616], ["N", 0.8376, 0.0071, 0.5627], ["N", 0.6661, 0.1749, 0.5648], ["N", 0.8521, 0.5109, 0.562], ["N", 0.0112, 0.8423, 0.5602], ["N", 0.0013, 0.3396, 0.5605], ["Ga", 0.169, 0.6679, 0.5222], ["Ga", 0.3334, 0.0012, 0.5212], ["Ga", 0.1671, 0.1676, 0.5212], ["Ga", 0.3323, 0.4979, 0.5208], ["Ga", 0.5012, 0.8333, 0.5214], ["Ga", 0.5005, 0.3352, 0.5205], ["Ga", 0.6683, 0.6681, 0.5219], ["Ga", 0.8334, 0.9991, 0.5217], ["Ga", 0.6652, 0.1679, 0.5219], ["Ga", 0.8369, 0.5022, 0.522], ["Ga", 0.001, 0.834, 0.5211], ["Ga", 0.0016, 0.3356, 0.5209], ["N", 0.0, 0.5, 0.5081], ["N", 0.1667, 0.8333, 0.5081], ["N", 0.0, 0.0, 0.5081], ["N", 0.1667, 0.3333, 0.5081], ["N", 0.3333, 0.6667, 0.5081], ["N", 0.3333, 0.1667, 0.5081], ["N", 0.5, 0.5, 0.5081], ["N", 0.6667, 0.8333, 0.5081], ["N", 0.5, 0.0, 0.5081], ["N", 0.6667, 0.3333, 0.5081], ["N", 0.8333, 0.6667, 0.5081], ["N", 0.8333, 0.1667, 0.5081], ["Ga", 0.0, 0.5, 0.468], ["Ga", 0.1667, 0.8333, 0.468], ["Ga", 0.0, 0.0, 0.468], ["Ga", 0.1667, 0.3333, 0.468], ["Ga", 0.3333, 0.6667, 0.468], ["Ga", 0.3333, 0.1667, 0.468], ["Ga", 0.5, 0.5, 0.468], ["Ga", 0.6667, 0.8333, 0.468], ["Ga", 0.5, 0.0, 0.468], ["Ga", 0.6667, 0.3333, 0.468], ["Ga", 0.8333, 0.6667, 0.468], ["Ga", 0.8333, 0.1667, 0.468], ["N", 0.1667, 0.6667, 0.4549], ["N", 0.3333, 1.0, 0.4549], ["N", 0.1667, 0.1667, 0.4549], ["N", 0.3333, 0.5, 0.4549], ["N", 0.5, 0.8333, 0.4549], ["N", 0.5, 0.3333, 0.4549], ["N", 0.6667, 0.6667, 0.4549], ["N", 0.8333, 1.0, 0.4549], ["N", 0.6667, 0.1667, 0.4549], ["N", 0.8333, 0.5, 0.4549], ["N", 0.0, 0.8333, 0.4549], ["N", 1.0, 0.3333, 0.4549], ["Ga", 0.1667, 0.6667, 0.4149], ["Ga", 0.3333, 1.0, 0.4149], ["Ga", 0.1667, 0.1667, 0.4149], ["Ga", 0.3333, 0.5, 0.4149], ["Ga", 0.5, 0.8333, 0.4149], ["Ga", 0.5, 0.3333, 0.4149], ["Ga", 0.6667, 0.6667, 0.4149], ["Ga", 0.8333, 1.0, 0.4149], ["Ga", 0.6667, 0.1667, 0.4149], ["Ga", 0.8333, 0.5, 0.4149], ["Ga", 0.0, 0.8333, 0.4149], ["Ga", 1.0, 0.3333, 0.4149], ["N", 0.0, 0.5, 0.4018], ["N", 0.1667, 0.8333, 0.4018], ["N", 0.0, 0.0, 0.4018], ["N", 0.1667, 0.3333, 0.4018], ["N", 0.3333, 0.6667, 0.4018], ["N", 0.3333, 0.1667, 0.4018], ["N", 0.5, 0.5, 0.4018], ["N", 0.6667, 0.8333, 0.4018], ["N", 0.5, 0.0, 0.4018], ["N", 0.6667, 0.3333, 0.4018], ["N", 0.8333, 0.6667, 0.4018], ["N", 0.8333, 0.1667, 0.4018], ["Ga", 0.0, 0.5, 0.3617], ["Ga", 0.1667, 0.8333, 0.3617], ["Ga", 0.0, 0.0, 0.3617], ["Ga", 0.1667, 0.3333, 0.3617], ["Ga", 0.3333, 0.6667, 0.3617], ["Ga", 0.3333, 0.1667, 0.3617], ["Ga", 0.5, 0.5, 0.3617], ["Ga", 0.6667, 0.8333, 0.3617], ["Ga", 0.5, 0.0, 0.3617], ["Ga", 0.6667, 0.3333, 0.3617], ["Ga", 0.8333, 0.6667, 0.3617], ["Ga", 0.8333, 0.1667, 0.3617], ["N", 0.1667, 0.6667, 0.3486], ["N", 0.3333, 1.0, 0.3486], ["N", 0.1667, 0.1667, 0.3486], ["N", 0.3333, 0.5, 0.3486], ["N", 0.5, 0.8333, 0.3486], ["N", 0.5, 0.3333, 0.3486], ["N", 0.6667, 0.6667, 0.3486], ["N", 0.8333, 1.0, 0.3486], ["N", 0.6667, 0.1667, 0.3486], ["N", 0.8333, 0.5, 0.3486], ["N", 0.0, 0.8333, 0.3486], ["N", 1.0, 0.3333, 0.3486], ["H", 0.3333, 1.0, 0.3277], ["H", 0.1667, 0.1667, 0.3277], ["H", 0.3333, 0.5, 0.3277], ["H", 0.5, 0.8333, 0.3277], ["H", 0.6667, 0.6667, 0.3277], ["H", 0.6667, 0.1667, 0.3277], ["H", 0.8333, 0.5, 0.3277], ["H", 0.0, 0.8333, 0.3277], ["H", 1.0, 0.3333, 0.3277], ["Ga", 0.9901, 0.493, 0.9997], ["Ga", 0.1431, 0.8199, 0.0006], ["Ga", 0.9971, 0.0028, 0.0029], ["Ga", 0.1633, 0.3261, 0.0014], ["Ga", 0.3311, 0.6631, 0.0006], ["Ga", 0.3291, 0.1618, 0.9963], ["Ga", 0.5001, 0.4952, 0.0009], ["Ga", 0.666, 0.8242, 0.9964], ["Ga", 0.4849, 0.9791, 0.9976], ["Ga", 0.6615, 0.3292, 0.0001], ["Ga", 0.8426, 0.6663, 0.0021], ["Ga", 0.8134, 0.1581, 0.9997], ["N", 0.1609, 0.6603, 0.012], ["N", 0.3207, 0.9886, 0.0103], ["N", 0.1697, 0.1661, 0.0144], ["N", 0.3319, 0.4976, 0.0128], ["N", 0.5014, 0.8234, 0.0134], ["N", 0.4933, 0.3249, 0.013], ["N", 0.6715, 0.6643, 0.0123], ["N", 0.8241, 0.9966, 0.0122], ["N", 0.6469, 0.1559, 0.0138], ["N", 0.8295, 0.4935, 0.0142], ["N", 0.9949, 0.8378, 0.0163], ["N", 0.9904, 0.3262, 0.0121], ["Ga", 0.1661, 0.666, 0.0531], ["Ga", 0.3325, 0.9997, 0.0517], ["Ga", 0.1685, 0.1668, 0.0535], ["Ga", 0.3336, 0.5, 0.0531], ["Ga", 0.5016, 0.833, 0.0529], ["Ga", 0.4986, 0.3311, 0.0527], ["Ga", 0.6678, 0.6678, 0.0527], ["Ga", 0.8309, 0.9991, 0.0525], ["Ga", 0.6634, 0.1652, 0.053], ["Ga", 0.8326, 0.4987, 0.0538], ["Ga", 0.9998, 0.8344, 0.0549], ["Ga", 0.9981, 0.3319, 0.0527], ["N", 0.0, 0.5, 0.0663], ["N", 0.1667, 0.8333, 0.0663], ["N", 0.0, 0.0, 0.0663], ["N", 0.1667, 0.3333, 0.0663], ["N", 0.3333, 0.6667, 0.0663], ["N", 0.3333, 0.1667, 0.0663], ["N", 0.5, 0.5, 0.0663], ["N", 0.6667, 0.8333, 0.0663], ["N", 0.5, 0.0, 0.0663], ["N", 0.6667, 0.3333, 0.0663], ["N", 0.8333, 0.6667, 0.0663], ["N", 0.8333, 0.1667, 0.0663], ["Ga", 0.0, 0.5, 0.1063], ["Ga", 0.1667, 0.8333, 0.1063], ["Ga", 0.0, 0.0, 0.1063], ["Ga", 0.1667, 0.3333, 0.1063], ["Ga", 0.3333, 0.6667, 0.1063], ["Ga", 0.3333, 0.1667, 0.1063], ["Ga", 0.5, 0.5, 0.1063], ["Ga", 0.6667, 0.8333, 0.1063], ["Ga", 0.5, 0.0, 0.1063], ["Ga", 0.6667, 0.3333, 0.1063], ["Ga", 0.8333, 0.6667, 0.1063], ["Ga", 0.8333, 0.1667, 0.1063], ["N", 0.1667, 0.6667, 0.1194], ["N", 0.3333, 1.0, 0.1194], ["N", 0.1667, 0.1667, 0.1194], ["N", 0.3333, 0.5, 0.1194], ["N", 0.5, 0.8333, 0.1194], ["N", 0.5, 0.3333, 0.1194], ["N", 0.6667, 0.6667, 0.1194], ["N", 0.8333, 1.0, 0.1194], ["N", 0.6667, 0.1667, 0.1194], ["N", 0.8333, 0.5, 0.1194], ["N", 0.0, 0.8333, 0.1194], ["N", 1.0, 0.3333, 0.1194], ["Ga", 0.1667, 0.6667, 0.1595], ["Ga", 0.3333, 1.0, 0.1595], ["Ga", 0.1667, 0.1667, 0.1595], ["Ga", 0.3333, 0.5, 0.1595], ["Ga", 0.5, 0.8333, 0.1595], ["Ga", 0.5, 0.3333, 0.1595], ["Ga", 0.6667, 0.6667, 0.1595], ["Ga", 0.8333, 1.0, 0.1595], ["Ga", 0.6667, 0.1667, 0.1595], ["Ga", 0.8333, 0.5, 0.1595], ["Ga", 0.0, 0.8333, 0.1595], ["Ga", 1.0, 0.3333, 0.1595], ["N", 0.0, 0.5, 0.1726], ["N", 0.1667, 0.8333, 0.1726], ["N", 0.0, 0.0, 0.1726], ["N", 0.1667, 0.3333, 0.1726], ["N", 0.3333, 0.6667, 0.1726], ["N", 0.3333, 0.1667, 0.1726], ["N", 0.5, 0.5, 0.1726], ["N", 0.6667, 0.8333, 0.1726], ["N", 0.5, 0.0, 0.1726], ["N", 0.6667, 0.3333, 0.1726], ["N", 0.8333, 0.6667, 0.1726], ["N", 0.8333, 0.1667, 0.1726], ["Ga", 0.0, 0.5, 0.2127], ["Ga", 0.1667, 0.8333, 0.2127], ["Ga", 0.0, 0.0, 0.2127], ["Ga", 0.1667, 0.3333, 0.2127], ["Ga", 0.3333, 0.6667, 0.2127], ["Ga", 0.3333, 0.1667, 0.2127], ["Ga", 0.5, 0.5, 0.2127], ["Ga", 0.6667, 0.8333, 0.2127], ["Ga", 0.5, 0.0, 0.2127], ["Ga", 0.6667, 0.3333, 0.2127], ["Ga", 0.8333, 0.6667, 0.2127], ["Ga", 0.8333, 0.1667, 0.2127], ["N", 0.1667, 0.6667, 0.2258], ["N", 0.3333, 1.0, 0.2258], ["N", 0.1667, 0.1667, 0.2258], ["N", 0.3333, 0.5, 0.2258], ["N", 0.5, 0.8333, 0.2258], ["N", 0.5, 0.3333, 0.2258], ["N", 0.6667, 0.6667, 0.2258], ["N", 0.8333, 1.0, 0.2258], ["N", 0.6667, 0.1667, 0.2258], ["N", 0.8333, 0.5, 0.2258], ["N", 0.0, 0.8333, 0.2258], ["N", 1.0, 0.3333, 0.2258], ["H", 0.3333, 1.0, 0.2467], ["H", 0.1667, 0.1667, 0.2467], ["H", 0.3333, 0.5, 0.2467], ["H", 0.5, 0.8333, 0.2467], ["H", 0.6667, 0.6667, 0.2467], ["H", 0.6667, 0.1667, 0.2467], ["H", 0.8333, 0.5, 0.2467], ["H", 0.0, 0.8333, 0.2467], ["H", 1.0, 0.3333, 0.2467], ["O", 0.704, 0.4697, 0.8284], ["O", 0.2992, 0.075, 0.8485], ["N", 0.7186, 0.1117, 0.7222], ["Si", 0.6212, 0.9389, 0.8521], ["Si", 0.0268, 0.8745, 0.6262], ["O", 0.7342, 0.5286, 0.8866], ["O", 0.7529, 0.2847, 0.6772], ["O", 0.6574, 0.8434, 0.6147], ["O", 0.166, 0.1736, 0.7454], ["Si", 0.8328, 0.9381, 0.8114], ["O", 0.4532, 0.3532, 0.6564], ["O", 0.0802, 0.516, 0.6128], ["O", 0.212, 0.6063, 0.8002], ["O", 0.5274, 0.4951, 0.9646], ["O", 0.0946, 0.4194, 0.9165], ["O", 0.9271, 0.4949, 0.8081], ["O", 0.8251, 0.6531, 0.7909], ["Si", 0.7188, 0.1298, 0.6874], ["Si", 0.3546, 0.1398, 0.8183], ["O", 0.3311, 0.5392, 0.8821], ["Si", 0.2312, 0.1139, 0.8741], ["Si", 0.0782, 0.9132, 0.7945], ["O", 0.8633, 0.1286, 0.679], ["O", 0.4197, 0.3056, 0.8188], ["O", 0.7851, 0.764, 0.864], ["O", 0.2944, 0.458, 0.8284], ["Si", 0.7609, 0.5809, 0.6276], ["N", 0.054, 0.973, 0.8757], ["Si", 0.6609, 0.6141, 0.8768], ["Si", 0.41, 0.1877, 0.9287], ["Si", 0.1844, 0.4483, 0.8051], ["Si", 0.4605, 0.6855, 0.8937], ["O", 0.7604, 0.9501, 0.8393], ["Si", 0.888, 0.1836, 0.7351], ["N", 0.6286, 0.0479, 0.7749], ["Si", 0.7527, 0.1045, 0.8996], ["Si", 0.1392, 0.4352, 0.9489], ["O", 0.3727, 0.0734, 0.6468], ["O", 0.8768, 0.8585, 0.9199], ["O", 0.1051, 0.7793, 0.7937], ["O", 0.8124, 0.4947, 0.6466], ["O", 0.4574, 0.6049, 0.6017], ["O", 0.0983, 0.127, 0.9195], ["Si", 0.5522, 0.4573, 0.8252], ["Si", 0.0338, 0.3674, 0.6281], ["Si", 0.5513, 0.8648, 0.9416], ["O", 0.2501, 0.5951, 0.9607], ["Si", 0.5573, 0.6916, 0.6284], ["O", 0.0531, 0.9066, 0.6588], ["O", 0.3249, 0.6775, 0.705], ["O", 0.0213, 0.0192, 0.9664], ["N", 0.692, 0.3625, 0.9612], ["Al", 0.9745, 0.6751, 0.9386], ["O", 0.6448, 0.6294, 0.7506], ["O", 0.8581, 0.2897, 0.6273], ["Si", 0.718, 0.7436, 0.9312], ["Si", 0.6884, 0.6648, 0.7819], ["O", 0.1761, 0.8753, 0.6141], ["O", 0.0137, 0.9172, 0.7652], ["O", 0.8913, 0.0407, 0.7419], ["Si", 0.3235, 0.9178, 0.6321], ["Si", 0.9429, 0.4076, 0.9222], ["O", 0.3647, 0.8741, 0.7862], ["O", 0.8845, 0.0835, 0.7958], ["O", 0.6068, 0.2554, 0.6305], ["O", 0.7749, 0.2272, 0.8152], ["N", 0.6005, 0.6668, 0.9049], ["O", 0.4306, 0.9263, 0.6092], ["N", 0.4312, 0.8749, 0.9634], ["Si", 0.1459, 0.1538, 0.9513], ["Si", 0.5843, 0.9891, 0.7416], ["O", 0.0757, 0.3665, 0.6607], ["O", 0.5177, 0.3552, 0.922], ["O", 0.5571, 0.5523, 0.7998], ["O", 0.6515, 0.9865, 0.9209], ["O", 0.5259, 0.9326, 0.8272], ["Si", 0.7951, 0.158, 0.7875], ["O", 0.5157, 0.814, 0.7432], ["O", 0.0262, 0.0019, 0.6111], ["Si", 0.9703, 0.0039, 0.9022], ["N", 0.3029, 0.8255, 0.6604], ["O", 0.7633, 0.6198, 0.9399], ["N", 0.0448, 0.2945, 0.7186], ["O", 0.1203, 0.1612, 0.6783], ["N", 0.3038, 0.161, 0.9567], ["O", 0.2716, 0.0376, 0.6941], ["O", 0.9785, 0.6957, 0.9739], ["Si", 0.0317, 0.2406, 0.6837], ["O", 0.9869, 0.4378, 0.957], ["O", 0.5644, 0.025, 0.677], ["Si", 0.0269, 0.0204, 0.7408], ["Si", 0.2171, 0.7338, 0.7835], ["Si", 0.8621, 0.5896, 0.8176], ["Al", 0.51, 0.549, 0.7284], ["Si", 0.9069, 0.3679, 0.828], ["O", 0.7307, 0.1349, 0.9655], ["O", 0.0911, 0.2856, 0.6099], ["N", 0.9544, 0.6828, 0.8468], ["N", 0.6526, 0.8039, 0.9566], ["O", 0.8857, 0.2633, 0.7631], ["N", 0.7931, 0.2586, 0.9167], ["N", 0.9657, 0.9067, 0.8201], ["O", 0.2218, 0.7051, 0.7507], ["Si", 0.9475, 0.8334, 0.8524], ["Si", 0.1222, 0.015, 0.685], ["O", 0.2255, 0.058, 0.7976], ["N", 0.4129, 0.7494, 0.9202], ["N", 0.6498, 0.6203, 0.6431], ["O", 0.8806, 0.0773, 0.8937], ["O", 0.1767, 0.3789, 0.7752], ["Si", 0.5143, 0.5208, 0.6647], ["Si", 0.3418, 0.4377, 0.859], ["O", 0.3702, 0.2319, 0.6083], ["O", 0.6678, 0.0764, 0.8713], ["O", 0.5172, 0.1279, 0.9348], ["N", 0.8983, 0.7199, 0.6135], ["O", 0.022, 0.9486, 0.7118], ["Si", 0.184, 0.3298, 0.7435], ["Al", 0.3885, 0.9839, 0.6836], ["Si", 0.7582, 0.3299, 0.6457], ["O", 0.5257, 0.7978, 0.869], ["O", 0.3362, 0.4444, 0.7333], ["Si", 0.4504, 0.2369, 0.6355], ["O", 0.9448, 0.5493, 0.9112], ["O", 0.4263, 0.9484, 0.7248], ["O", 0.4829, 0.1237, 0.8081], ["O", 0.0405, 0.3517, 0.8215], ["Al", 0.3406, 0.6941, 0.6702], ["O", 0.666, 0.4806, 0.6016], ["Si", 0.299, 0.7516, 0.9429], ["Si", 0.3588, 0.7735, 0.7311], ["Si", 0.6207, 0.4536, 0.9463], ["O", 0.7205, 0.8183, 0.7912], ["Si", 0.503, 0.9953, 0.7996], ["O", 0.8941, 0.4003, 0.8597], ["Al", 0.8825, 0.5399, 0.8732], ["O", 0.3207, 0.1175, 0.9011], ["N", 0.5205, 0.5098, 0.8559], ["N", 0.157, 0.3092, 0.9625], ["Si", 0.6799, 0.2175, 0.9452], ["N", 0.4373, 0.6222, 0.6553], ["O", 0.255, 0.2723, 0.8687], ["O", 0.1607, 0.757, 0.9359], ["O", 0.5538, 0.535, 0.6963]]}, "definitions": "The barrier for holes is the channel's valence edge less the insulator's, and that for electrons is the insulator's conduction edge less the channel's. By our own rule, the glass's valence edge passes over one filled level for every 20 anions, which in oxides usually puts it 0.2 to 0.7 eV under the highest, and with nitrogen can put it further. Its conduction edge passes over up to as many empty levels that are spread over fewer than ten atoms.", "run_times": ["r²SCAN and HSE06 on the channel's crystal (4 atoms): 11 s on 16 vCPUs (Intel Xeon).", "melt, quench and vibrations of the glass with PET-MAD, 6 runs (119 atoms): 1,418 to 2,712 s each on 4 vCPUs (AMD EPYC, Intel Xeon).", "r²SCAN relaxation of the glass in the DFT code, 6 runs (119 atoms): 96 to 355 s each on 16 vCPUs (AMD EPYC, Intel Xeon).", "levels of the glass in the DFT code, once with HSE06 and twice with dielectric-dependent PBE0, 6 runs (119 atoms): 161 to 348 s each on 16 vCPUs (AMD EPYC, Intel Xeon).", "melt and quench of the insulator on the channel with PET-MAD, 10 runs (312 atoms): 857 to 2,342 s each on 16 vCPUs (AMD EPYC, Intel Xeon).", "r²SCAN relaxation of the stack in the DFT code, 10 runs (402 atoms): 394 to 1,782 s each on 16 vCPUs (AMD EPYC, Intel Xeon)."]}